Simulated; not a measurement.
{"formula": "UCl3·6H2O", "space_group": "P2/c", "property": "effective masses", "method": {"name": "r²SCAN+rVV10 without spin–orbit coupling or phonons, as the bare bands' conductivity masses, averaged over each edge's carriers at 300 K", "program": "The DFT code and BoltzTraP2 26.3.1"}, "notes": ["A carrier's mass is the harmonic mean over directions.", "The distance to the next band is the least at one k-point, among the states within 0.1 eV of the edge.", "A density-of-states mass is that of one band with both spins which would hold as many carriers.", "The moments are held in their order, which a real crystal may have lost at 300 K. Another order, even of nearly the same energy, can halve or double a heavy mass.", "Values are capped at 50 mₑ. A heavier mass is only rough, and the interpolation's noise can make it far too light.", "In reality an actinide's 5f bands are much changed by spin–orbit coupling and by correlation, which are left out, so the figures for any edge that is made of them are only a rough guide.", "Coordinates of k are in the reciprocal axes of the conventional cell.", "The remaining notes are on the crystal's structure and ground state.", "A partly filled 5f shell has several states in r²SCAN, and a calculation can end in one that is up to 0.1 eV per atom above the lowest, with another gap and another ranking of the magnetic orders.", "The ground state's moments on uranium are the spins alone, without the orbital moments that spin–orbit coupling brings. The real moments on uranium, and their order, may be quite different, or they may vanish.", "r²SCAN puts the filled 5f levels of uranium too high and the empty ones too low, so the real gap may be much wider than r²SCAN's, as it was by 1.5 to 2 eV in our tests of three dioxides.", "With spin–orbit coupling a gap in r²SCAN+rVV10 is usually too narrow, so it needn't be nearer the real one than the gap without.", "r²SCAN+rVV10 can choose the wrong magnetic order, or give one to a crystal that really has none."], "caution": "Some of these results are doubtful; see the notes after them.", "structure": {"cell": {"a": 7.989, "b": 6.53, "c": 12.103, "beta": 127.49}, "sites": [["U", "2e", 0, 0.1484, 0.25], ["O", "4g", 0.0592, 0.4264, 0.1396], ["O", "4g", 0.2715, 0.0455, 0.2187], ["O", "4g", 0.3391, 0.3052, 0.4438], ["H", "4g", 0.0271, 0.4488, 0.8918], ["H", "4g", 0.2004, 0.4723, 0.1755], ["H", "4g", 0.2594, 0.091, 0.1369], ["H", "4g", 0.337, 0.0893, 0.7413], ["H", "4g", 0.378, 0.3442, 0.5347], ["H", "4g", 0.4719, 0.2634, 0.4626], ["Cl", "2f", 0.5, 0.62, 0.25], ["Cl", "4g", 0.2094, 0.1804, 0.9479]], "relaxed_in": "r²SCAN+rVV10", "starting_structure": "a calculated one from the Materials Project"}, "values": {"electron_mass_mₑ": 0.63, "electron_masses_by_direction_mₑ": {"at 12° from the normal to the bc plane": 0.55, "along b": 0.66, "at 12° from c": 0.69}, "electron_density_of_states_mass_mₑ": 0.35, "effective_density_of_conduction_states_at_300_K_per_cm3": 5.3e+18, "conduction_bottom_at": "Γ", "distance_to_the_next_conduction_band_of_its_spin_eV": 0.12, "distance_to_the_conduction_bottom_of_the_other_spin_eV": 0.09, "hole_mass_mₑ": "over 50", "hole_masses_by_direction_mₑ": {"at 23° from the normal to the bc plane": "over 50", "along b": "over 50", "at 2° from [10−1]": "over 50"}, "hole_density_of_states_mass_mₑ": 29, "effective_density_of_valence_states_at_300_K_per_cm3": 4e+21, "valence_top_at": "zone-boundary point k = (0.5, 0.5, 0)", "distance_to_the_next_valence_band_of_its_spin_eV": 0.0, "distance_to_the_valence_top_of_the_other_spin_eV": "over 3"}, "ground_state": {"method": "r²SCAN+rVV10", "program": "dft", "energy_above_hull_meV_per_atom": 3, "magnetic_order": "ferromagnetic", "kind_of_order_is_decided_in_this_method": false}, "notes_on_the_results": {"notes": ["The valence band comes within 0.02 eV of its top at Γ too.", "Holes, whose edge lies at the zone-boundary point k = (0.5, 0.5, 0): 150 mₑ at 23° from the normal to the bc plane, 390 along b and 400 at 2° from [10−1], with a harmonic mean of 250. Their band comes within 0.02 eV of that edge at Γ, where the gap counts as direct. Their density-of-states mass, that of one band with both spins which would hold as many carriers as all their valleys do, is 29.4 mₑ. At the edge's own wavevector, the next band of its spin lies 0.02 eV lower. Among the states within 0.1 eV of the edge, that vertical distance falls to zero. The other spin's edge lies about 4.42 eV lower.", "The gap of these bands, 1.49 eV, is well under HSE06's, 2.81, so their edges may be other states than the real ones, or have other shapes.", "The interpolation failed our checks on a uniform k-mesh of 120 points, so these masses are from one of 288, with any finer points near the band edges.", "The remaining notes are on the crystal's structure and ground state.", "The magnetic order is undecided, since the lowest states are too close to rank with confidence."], "on_the_method": {"known_error": "We have no test on magnets or on crystals of molecules or on bands as narrow as its holes', whose masses depend strongly on the functional, and whose real carriers often hop as small polarons."}}, "run_times": {"this_property": ["r²SCAN+rVV10 single point with band energies, 11 runs (44 atoms, 80 k-points, spin-polarised): from 1.9 min (bands at 39 k-points) to 9.5 min (bands at 447 k-points) on 16 vCPUs (AMD EPYC), summing to 35 min.", "BoltzTraP2, band interpolation and Boltzmann transport (44 atoms, 14 bands, 254 irreducible k-points): 4 s on 4 vCPUs (AMD EPYC).", "BoltzTraP2, band interpolation and Boltzmann transport (44 atoms, 14 bands, 720 irreducible k-points): 46 s on 32 vCPUs (AMD EPYC).", "Together these used 9.9 vCPU-hours."]}}